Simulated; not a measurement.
{"formula": "Mn2VGa", "space_group": "Fm-3m", "property": "magnetocrystalline anisotropy and orbital moments", "method": {"name": "r²SCAN with spin–orbit coupling, by second variation with a local stand-in for r²SCAN's exchange–correlation kernel in the spins' response", "program": "dft", "known_error": "We haven't tested its orbital moments against measurements."}, "notes": ["In the calculated order, spins are opposed in all of the Mn–V pairs at 2.62 Å and in none of the Mn–Mn pairs at 3.03 Å. The real crystal's pattern can be another.", "Orbital moments are means over a site's atoms, within atomic spheres, in second variation, and positive where parallel to the atom's spin.", "The finest k-mesh has 729 points, with 44 empty bands and a smearing of 0.1 eV.", "The remaining notes are on the crystal's structure and ground state.", "r²SCAN can give a metal moments that are too large, or that the real one lacks, and can choose the wrong order.", "r²SCAN's large moments on Mn made several metals' volumes over 5% too large in our tests."], "structure": {"cell": {"a": 6.052}, "sites": [["Mn", "8c", 0.25, 0.25, 0.25], ["V", "4a", 0, 0, 0], ["Ga", "4b", 0.5, 0.5, 0.5]], "relaxed_in": "r²SCAN", "starting_structure": "a calculated one from the Materials Project"}, "values": {"anisotropy_constant_MJ_per_m3": null, "spin_magnetisation_T": 0.93, "orbital_moments_μB": {"spins along a": {"Mn": 0.005, "V": -0.02}}}, "measured": ["Measured: saturation moment per atom 0.415 μB (L2_1).", "Measured: saturation moment per atom 0.45 μB (polycrystal, 5 K, SQUID VSM magnetisation).", "Measured: saturation moment per atom 0.47 μB (L21, at 4.2 or 5 K)."], "ground_state": {"method": "r²SCAN", "program": "dft", "energy_above_hull_meV_per_atom": 0, "magnetic_order": "ferrimagnetic"}, "notes_on_the_results": {"notes": ["Spin–orbit coupling is added to the collinear state by second variation. In r²SCAN the spin moments within atomic spheres are Mn 3.37, V −2.02, Ga −0.04 μB.", "The crystal and its order are cubic, so to second order in the coupling no direction is favoured. The fourth-order constant that is left isn't calculated. In a metal it is usually some hundredths of a MJ/m³, but can be much more where an atom has a large orbital moment."]}, "run_times": {"this_property": ["r²SCAN single point with force-theorem magnetic anisotropy (4 atoms, 9×9×9 k-mesh, spin-polarised): 29 s on 4 vCPUs (AMD EPYC)."]}}